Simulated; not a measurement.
{"formula": "InCrSe2", "space_group": "R3m", "property": "magnetic ground state among collinear orders", "method": {"name": "r²SCAN", "program": "dft", "known_error": "On metals of V to Ni other than oxides and halides in our tests, it told rightly whether a magnet has a net moment or is an antiferromagnet in 82 of 96, made strong magnets' net moments 14% too large on average, and gave moments to 13 of 22 that have no magnetic order. Its competing phases and elements may have used any of our builds. Put on one zero, their energies agreed within 0.13 meV per atom in nine of ten, but about one magnetic run in fifty ended in another state."}, "notes": ["The moments are spins alone, and a site's is that within a sphere whose radius is about 0.4 of its atom's shortest bond.", "A label such as Se1 counts that element's sites, in the structure's order.", "The polarisation is averaged over about 0.1 eV.", "Moments that are too large can reverse the polarisation's sign, as they do in iron.", "In our tests r²SCAN made most magnetic metals' net moments too large, a few by over half. A weak moment can be several times too large, and even a large one may not be real.", "Without a U, r²SCAN can turn an insulating sulfide or selenide with moments into a metal, as r²SCAN did GaV₄S₈ in our tests, though most such metals had no gap in HSE06 either."], "caution": "Some of these results are doubtful; see the notes after them.", "structure": {"cell": {"a": 3.75, "c": 22.505}, "sites": [["In", "3a", 0, 0, 0], ["Cr", "3a", 0, 0, 0.1659], ["Se", "3a", 0, 0, 0.5596], ["Se", "3a", 0, 0, 0.7707]], "relaxed_in": "r²SCAN", "starting_structure": "a calculated one from the Alexandria database"}, "values": {"magnetic_order": "ferromagnetic", "kind_of_order_is_decided_in_this_method": true, "net_moment_μB_per_formula_unit": 3.03, "magnetisation_T": 0.39, "site_moments_μB": {"Cr": 3.0, "Se1": -0.11, "Se2": -0.1}, "spin_polarisation_at_fermi_level_percent": 78, "list_of_orders": [{"order": "parallel spins", "energy_meV_per_magnetic_atom": 0}, {"order": "spins opposed in none of the Cr–Cr pairs at 3.75 Å, none at 6.50 Å and all at 7.81 Å", "energy_meV_per_magnetic_atom": 6.5}, {"order": "spins opposed in 1/3 of the Cr–Cr pairs at 3.75 Å, 2/3 at 6.50 Å and 1/6 at 7.81 Å", "energy_meV_per_magnetic_atom": 29}, {"order": "spins opposed in 2/3 of the Cr–Cr pairs at 3.75 Å, 1/3 at 6.50 Å and 1/3 at 7.81 Å", "energy_meV_per_magnetic_atom": 53}]}, "ground_state": {"method": "r²SCAN", "program": "dft", "energy_above_hull_meV_per_atom": 65}, "notes_on_the_results": {"notes": ["By their coarse meshes of k-points, the list's energies can be several meV off.", "This is the lowest state found from six collinear starts. The list's distances and energies, per Cr, are from rougher runs with fewer k-points, on the structure relaxed from parallel spins. With the two compared states relaxed and with the full k-points, the best other state lies 4.9 meV per Cr higher. The list leaves out further states, from +56 up."]}}